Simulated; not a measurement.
{"material": "anatase TiO₂ with 1 W for Ti and 2 N for O in 16 formula units, in the lowest arrangement found, stress-free", "wanted": "its permittivity, soft modes and gap, as a capacitor's dielectric", "series": ["anatase TiO₂ with n times 1 W for Ti and 2 N for O, in the lowest arrangement found, stress-free: the share changes"], "method": "Plane-wave PAW DFT in VASP 6.6.1 (a patched build, r10), at 0 K and without spin, in a neutral periodic cell, Ti₁₅WO₃₀N₂. It has a cutoff of 600 eV, mostly the GW potentials, a correction for Pulay stress, and 4 k-points, moved a quarter of a step off Γ. The learned potential PET-MAD relaxed all 104 distinct arrangements of the added and missing atoms. It then searched for distortions from 222 shaken starts, and PBEsol relaxed its lowest 3 minima and went on from the lowest. The arrangements had two searches, of which the second and longer favoured symmetric ones, and replaced the first only if PBEsol put it 3 meV per formula unit lower. Each functional relaxed the atoms and the lattice itself, and went on downhill wherever a vibration at Γ was unstable, alone or with a strain, whose stiffness was taken from the learned potential. So only distortions with this cell's period were tried. Force constants are by central differences: along all 141 directions in PBEsol, and along the soft and polar ones (25 in r²SCAN+rVV10 and 27 in the LDA) in the others, with PBEsol's between the rest. Optical permittivities and Born charges are by perturbation theory, which VASP doesn't have for meta-GGAs. So each permittivity that is labelled r²SCAN+rVV10 has that functional's structure and forces, but PBEsol's optical part and Born charges on that structure. For fields of 1 MV/cm, the atoms are relaxed at fixed strain under the field's forces on their zero-field Born charges, with the symmetry that the field leaves. Gaps are on a finer mesh through Γ. A hybrid's is for the r²SCAN+rVV10 structure, as PBEsol's gap there plus the hybrid's change from it on a coarse mesh. The dielectric-dependent hybrid is PBE0 with its share of exact exchange set to 1 over PBEsol's mean optical permittivity there.", "definitions": "Permittivities are relative and at fixed strain, for one domain with classical ions at 0 K, and have no part from moving walls, hopping defects or carriers. a, b and c are the conventional axes of the ideal anatase structure, as this cell deforms them. Where it shears them, values along a, b and c are along the three perpendicular directions that lie nearest to them. A mean is a third of the trace. A numerical range is for every force constant being 0.1 eV/Å² stiffer or softer, and a permittivity is given as over a value where a direction that carries a dipole is too flat to resolve. The permittivity between two fields is the change in electric displacement over the change in field, each applied to the relaxed cell. An axis's soft mode is the lowest transverse vibration that gives at least a tenth of the ions' permittivity along it, or else the one that gives most. Where several give about a tenth, a slight change in the forces can change which that is. A negative frequency is an imaginary one. A polar distortion is one that allows a polarisation which the ions on their ideal sites wouldn't, and may be only a dopant's off-centring. Shifts are from the nearest ideal sites, less the anions' mean shift. Their polarisation has no part from the electrons, and includes that of the atoms that move around a dopant or vacancy, which isn't ferroelectricity. Space groups hold within 0.012 Å, and coordinations are Hoppe's effective ones. A cell's framework is the bonds of the cations on Ti's sites, up to 1.3 times each one's mean length. The cell counts as its phase while it keeps most of the ideal framework's bonds, gains few others, and keeps roughly its shape, so it may be tilted, distorted, or rebuilt around a dopant.", "known_errors": ["Against measurements, where the first method is judged by marks that were set beforehand. In these checks alone, a cell with any polar distortion counts as having a 1/ε of 0, since none of the measured crystals is ferroelectric.", "1/ε of rutile, anatase, SnO₂ and GeO₂ at room temperature, in r²SCAN+rVV10, PBEsol and the LDA: 7 values are off by a mean 27%, 31% and 21%, or with signs −23%, −31% and −19% (mark 20%). That misses.", "1/ε of rutile, titanates and BaZrO₃ under 50 K, in r²SCAN+rVV10, PBEsol and the LDA: 6 values are off by a mean 32%, 49% and 31%, or with signs −27%, −49% and −2.7% (mark 20%). That misses.", "1/ε between undoped oxides or their axes, in r²SCAN+rVV10, PBEsol and the LDA: 20 changes are off by 23%, 24% and 26% of their mean size (mark 50%); the sign is right in 20, 20 and 20 of 20 (mark 80%). That passes. Scored again afterwards, with each polar cell's own permittivity: 20 changes are off by 24%, 26% and 26% of their mean size; the sign is right in 20, 19 and 20 of 20.", "1/ε with doping or alloying, in rutile, perovskites and MgO, where Al in rutile has only a sign, in r²SCAN+rVV10, PBEsol and the LDA: 7 changes are off by 132%, 122% and 136% of their mean size (mark 50%); the sign is right in 8, 5 and 7 of 10 (mark 80%). That misses. Scored again afterwards, with each polar cell's own permittivity: 7 changes are off by 62%, 72% and 63% of their mean size; the sign is right in 8, 6 and 7 of 10.", "SrTiO₃'s permittivity between ±1 MV/cm at room temperature, from a fit that is probably extrapolated, and which of two directions in rutile a field lowers more, in r²SCAN+rVV10, PBEsol and the LDA: 1 value is off by 39%, 54% and 17%, or with signs 39%, 54% and 17% (mark 30%); the sign is right in 1, 1 and 1 of 1 (mark 100%). That misses.", "Undoped oxides' soft modes at room temperature, in r²SCAN+rVV10, PBEsol and the LDA: 11 values are off by a mean 17%, 27% and 15%, or with signs −14%, −27% and −9% (mark 15%). That misses.", "Undoped oxides' lattice constants at room temperature, in r²SCAN+rVV10, PBEsol and the LDA: 12 values are off by a mean 0.2%, 0.3% and 1.2%, or with signs −0.2%, −0.3% and −1.2% (mark 0.5%). That passes.", "Undoped oxides' optical permittivity, which for the first method is PBEsol's on its structure, in r²SCAN+rVV10, PBEsol and the LDA: 7 values are off by a mean 15%, 16% and 15%, or with signs 15%, 16% and 15% (mark 10%). That misses.", "Undoped oxides' gaps, mostly optical ones, in HSE06, the dielectric-dependent hybrid, r²SCAN+rVV10, PBEsol and the LDA: 18 values are off by a mean 8%, 6%, 29%, 42% and 40%, or with signs −2.6%, 3.0%, −29%, −42% and −40% (mark 10%); 11 changes are off by 38%, 20%, 38%, 48% and 43% of their mean size (mark 50%); the sign is right in 10, 11, 10, 9 and 10 of 11 (mark 80%). That passes.", "A ferroelectric cell's permittivity is that of one frozen domain. So a dopant or strain that makes it more polar can lower it here, and yet raise it at room temperature, by bringing the Curie point nearer. No such permittivity has a check against measurements.", "A finer k-mesh moved a soft mode's force constant by up to 0.1 eV/Å² in rutile, anatase and SrTiO₃, which is about 3% of a permittivity of 100, and 30% of one of 1,000. Equivalent axes can differ by as much. Four cases were repeated whole on finer meshes, which moved their gaps by under 1%.", "In the first 63 repeats in Quantum ESPRESSO, with other potentials, PBEsol's 1/ε differed by a median 3%. Soft crystals differed more: KTaO₃'s permittivity was about 330 here and 2,500 there, and BaO's 109 and 75.", "A doped cell is one arrangement, and not an average over them. So the arrangement, and the cell's shape, can decide the sign of a change, and of a trend with the share.", "The learned potential slightly favours polar forms. Of the first 135 cells that were searched again from another seed, two ended lower, by 1 and 4 meV per formula unit. "], "static_permittivity_along_a_b_c": {"r²SCAN+rVV10": [61.5, 54.3, 27.6], "PBEsol": [68.6, 59.4, 29.5], "LDA": [57.1, 50.9, 27.4]}, "mean_static_permittivity": {"r²SCAN+rVV10": 47.8, "PBEsol": 52.5, "LDA": 45.2}, "optical_permittivity_along_a_b_c": {"PBEsol on the r²SCAN+rVV10 structure": [7.25, 6.97, 6.47], "PBEsol": [7.25, 6.97, 6.47], "LDA": [7.35, 7.01, 6.49]}, "along a (the most polarisable axis in PBEsol)": {"static_permittivity's_numerical_range": {"r²SCAN+rVV10": [60.5, 62.6], "PBEsol": [67.3, 70.0], "LDA": [56.2, 58.0]}, "permittivity_between_fields_of_±1_MV_per_cm": {"r²SCAN+rVV10": 61.0, "PBEsol": 67.8, "LDA": 56.8}, "polarisation_gained_in_each_field_uC_per_cm2": {"r²SCAN+rVV10": [5.35, 5.27], "PBEsol": [5.96, 5.86], "LDA": [4.96, 4.93]}, "energy_stored_in_each_field_J_per_cm3": {"r²SCAN+rVV10": [2.67, 2.63], "PBEsol": [2.96, 2.9], "LDA": [2.48, 2.46]}}, "soft_mode_along_a_b_c_per_cm": {"r²SCAN+rVV10": [220, 247, 336], "PBEsol": [208, 233, 299], "LDA": [227, 244, 341]}, "its_share_of_the_ions'_permittivity": {"r²SCAN+rVV10": [0.1, 0.69, 0.54], "PBEsol": [0.17, 0.66, 0.14], "LDA": [0.1, 0.57, 0.48]}, "the_cell's_lowest_and_highest_optical_vibration_per_cm": {"PBEsol": [64, 1039]}, "gap_eV": {"r²SCAN+rVV10": 2.15, "PBEsol": 1.75, "LDA": 1.67, "HSE06": 3.13, "dielectric-dependent hybrid": 2.99}, "dielectric-dependent_hybrid's_share_of_exact_exchange": 0.145, "space_group": {"r²SCAN+rVV10": "Pm, whose arrangement is itself polar", "PBEsol": "Pm, whose arrangement is itself polar", "LDA": "Pm, whose arrangement is itself polar"}, "a_b_c_A": {"r²SCAN+rVV10": [3.817, 3.765, 9.522], "PBEsol": [3.813, 3.76, 9.541], "LDA": [3.784, 3.734, 9.451]}, "angles_deg": {"r²SCAN+rVV10": [90.0, 89.6, 90.0], "PBEsol": [90.0, 89.6, 90.0], "LDA": [90.0, 89.6, 90.0]}, "volume_per_formula_unit_A3": {"r²SCAN+rVV10": 34.21, "PBEsol": 34.2, "LDA": 33.38}, "mean_polar_shift_of_Ti_along_a_b_c_A": {"r²SCAN+rVV10": [0.0, 0.0, -0.001], "PBEsol": [0.0, 0.0, -0.002], "LDA": [0.0, 0.0, -0.002]}, "polarisation_of_the_ions'_shifts_by_formal_charges_uC_per_cm2": {"r²SCAN+rVV10": 4.4, "PBEsol": 4.2, "LDA": 4.1}, "what_explains_them_in_r²SCAN+rVV10": {"by_element": {"Ti": {"mean_bond_A": 1.949, "shortest_bond_A": 1.843, "coordination": 5.9, "largest_shift_A": 0.14, "mean_PBEsol_born_charge_along_a_b_c_e": [6.52, 6.59, 5.73]}, "W": {"mean_bond_A": 1.907, "shortest_bond_A": 1.773, "coordination": 5.1, "largest_shift_A": 0.26, "mean_PBEsol_born_charge_along_a_b_c_e": [7.04, 6.38, 6.11]}, "O": {"largest_shift_A": 0.09, "mean_PBEsol_born_charge_along_a_b_c_e": [-3.12, -3.44, -2.89]}, "N": {"largest_shift_A": 0.14, "mean_PBEsol_born_charge_along_a_b_c_e": [-5.63, -1.06, -2.69]}}, "framework's_bonds": {"ideal": 96, "lost": 0, "new": 0}, "valence_edge": {"over_the_mean_potential_at_the_oxygen_cores_eV": 122.69, "elements'_shares": {"O": 0.56, "N": 0.32, "W": 0.09}}, "conduction_edge": {"over_the_mean_potential_at_the_oxygen_cores_eV": 124.84, "elements'_shares": {"Ti": 0.94}}}, "changes": {"from": "anatase TiO₂, stress-free", "1000 over the mean static permittivity": {"r²SCAN+rVV10": -0.1, "PBEsol": -0.3, "LDA": -0.3, "methods_agree_on_the_sign": "too close to tell"}, "the permittivity between fields of ±1 MV/cm along the most polarisable axis": {"r²SCAN+rVV10": 3.7, "PBEsol": 5.2, "LDA": 3.7, "methods_agree_on_the_sign": "yes"}, "the gap, in eV": {"r²SCAN+rVV10": -0.4, "PBEsol": -0.39, "LDA": -0.44, "HSE06": -0.56, "dielectric-dependent hybrid": -0.51, "methods_agree_on_the_sign": "yes"}}, "r²SCAN+rVV10_structure": {"cell_A": [[7.634, 0.0, 0.028], [0.0, 7.53, 0.0], [0.035, 0.0, 9.522]], "fractional_positions": {"Ti": "0.0000 0.0000 0.9986; 0.2425 0.2512 0.4959; 0.9968 0.2495 0.2509; 0.2535 0.0000 0.7524; 0.9961 0.5000 0.0003; 0.2425 0.7488 0.4959; 0.9968 0.7505 0.2509; 0.5014 0.0000 0.9996; 0.7439 0.2492 0.4984; 0.4989 0.2495 0.2521; 0.7537 0.0000 0.7505; 0.5056 0.5000 0.0026; 0.7439 0.7508 0.4984; 0.4989 0.7505 0.2521; 0.7672 0.5000 0.7459", "W": "0.2768 0.5000 0.7652", "O": "0.0007 0.0000 0.2081; 0.2493 0.2514 0.7101; 0.9963 0.2437 0.4572; 0.2507 0.0000 0.9585; 0.2487 0.0000 0.5447; 0.9982 0.2493 0.0422; 0.2475 0.2522 0.2923; 0.0019 0.0000 0.7921; 0.9946 0.5000 0.2099; 0.2493 0.7486 0.7101; 0.9963 0.7563 0.4572; 0.2375 0.5000 0.5411; 0.9982 0.7507 0.0422; 0.2475 0.7478 0.2923; 0.0015 0.5000 0.7913; 0.4949 0.0000 0.2103; 0.7553 0.2483 0.7059; 0.4962 0.2533 0.4589; 0.7503 0.0000 0.9574; 0.7417 0.0000 0.5405; 0.5039 0.2486 0.0438; 0.7476 0.2469 0.2914; 0.5011 0.0000 0.7925; 0.5015 0.5000 0.2103; 0.7553 0.7517 0.7059; 0.4962 0.7467 0.4589; 0.7518 0.5000 0.9551; 0.7546 0.5000 0.5375; 0.5039 0.7514 0.0438; 0.7476 0.7531 0.2914", "N": "0.2530 0.5000 0.9588; 0.5084 0.5000 0.7785"}}, "run_times": ["a search with the learned potential PET-MAD (48 atoms): 230 s on 16 vCPUs (Intel Xeon).", "a search with the learned potential PET-MAD (48 atoms): 427 s on 32 vCPUs (AMD EPYC).", "PBEsol relaxation in VASP, 4 runs (48 atoms): 281 to 342 s each on 32 vCPUs (AMD EPYC, Intel Xeon).", "PBEsol forces on displaced atoms in VASP, 7 runs (48 atoms): 1,710 to 2,726 s each on 32 vCPUs (AMD EPYC, Intel Xeon).", "r²SCAN+rVV10 relaxation in VASP (48 atoms): 1,438 s on 32 vCPUs (AMD EPYC).", "PBEsol permittivity and Born charges by perturbation theory in VASP, 2 runs (48 atoms): 2,205 to 2,427 s each on 32 vCPUs (AMD EPYC, Intel Xeon).", "r²SCAN+rVV10 forces on displaced atoms in VASP, 6 runs (48 atoms): 837 to 1,518 s each on 32 vCPUs (AMD EPYC, Intel Xeon).", "r²SCAN+rVV10 relaxation under constant forces in VASP, 2 runs (48 atoms): 997 to 1,060 s each on 32 vCPUs (AMD EPYC).", "r²SCAN+rVV10 levels on a fine mesh in VASP (48 atoms): 1,720 s on 32 vCPUs (AMD EPYC).", "PBEsol relaxation under constant forces in VASP, 2 runs (48 atoms): 357 to 443 s each on 32 vCPUs (AMD EPYC, Intel Xeon).", "PBEsol levels on a fine mesh in VASP, 2 runs (48 atoms): 966 to 975 s each on 32 vCPUs (AMD EPYC).", "LDA relaxation in VASP (48 atoms): 341 s on 32 vCPUs (AMD EPYC).", "LDA forces on displaced atoms in VASP, 5 runs (48 atoms): 217 to 2,216 s each on 32 vCPUs (AMD EPYC, Intel Xeon).", "LDA permittivity and Born charges by perturbation theory in VASP (48 atoms): 1,701 s on 32 vCPUs (AMD EPYC).", "LDA relaxation under constant forces in VASP, 2 runs (48 atoms): 198 to 372 s each on 32 vCPUs (AMD EPYC, Intel Xeon).", "LDA levels on a fine mesh in VASP (48 atoms): 1,025 s on 32 vCPUs (AMD EPYC).", "HSE06 single point in VASP (48 atoms): 2,138 s on 32 vCPUs (AMD EPYC).", "dielectric-dependent hybrid single point in VASP (48 atoms): 1,620 s on 32 vCPUs (AMD EPYC)."]}